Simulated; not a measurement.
{"formula": "IrV3O9", "space_group": "C2/c", "property": "lattice thermal conductivity", "of": {"temperature_K": 300}, "method": {"name": "the phonons' Boltzmann equation by relaxation times, with three-phonon and isotope scattering, and wave-like tunnelling between branches, on forces from r²SCAN+U", "program": "The DFT code and phono3py 4.13, with our own scripts for the force constants", "known_error": "In our tests near 300 K, some in PBEsol, crystals that were too anharmonic for this method or had imaginary modes came out at 0.3 to 4 times the measured value."}, "notes": ["The crystal is taken as perfectly ordered, and any mixing of its elements on one kind of site, as in a solid solution, would usually lower the conductivity, and greatly if their masses differ widely.", "An element's sites are numbered in the order in which the structure lists them.", "Wavevectors q are in the reciprocal axes of the conventional cell.", "The values leave out spin–orbit coupling.", "The remaining notes are on the crystal's structure and ground state.", "In our tests on oxides, the gap in r²SCAN with a U missed measured ones by 0.5 eV on average, and was about as often too wide as too narrow."], "caution": "Some of these results are doubtful; see the notes after them.", "values": {"conductivity_W_per_m_K": null}, "structure": {"cell": {"a": 14.066, "b": 6.984, "c": 10.05, "beta": 125.99}, "sites": [["Ir", "4c", 0.25, 0.25, 0], ["V", "4e", 0, 0.4751, 0.25], ["V", "8f", 0.1223, 0.1002, 0.1815], ["O", "4a", 0, 0, 0], ["O", "8f", 0.0734, 0.3271, 0.1958], ["O", "8f", 0.1023, 0.3916, 0.9099], ["O", "8f", 0.1619, 0.0391, 0.8421], ["O", "8f", 0.2319, 0.1254, 0.1618]], "relaxed_in": "r²SCAN+U (U = 1 eV on V)", "starting_structure": "a calculated one from the Alexandria database"}, "ground_state": {"method": "r²SCAN+U", "program": "dft", "energy_above_hull_meV_per_atom": 17, "magnetic_order": "none"}, "notes_on_the_results": {"notes": ["The conductivity isn't settled, since the fitted force constants give imaginary phonons, among them one of 15i cm⁻¹ at q = (0, 2/3, 0) (in the Brillouin zone of C2/c), with 63% of its kinetic energy on O (20% on O3 and 19% on O4), 21% on V (19% on V2) and 17% on Ir, so the crystal may be unstable at 0 K in this method, though the error from the fit or the k-points can be as large in a soft mode.", "With the imaginary modes simply left out, phono3py gives 1.7 W/(m K) at 300 K, as a mean over directions, with principal values from 1.6 to 2.0. That is by relaxation times and tunnelling, and without four-phonon scattering. It may be far off, and counts as no value. In our test in DFT, five real crystals with modes of up to 110i cm⁻¹ came out at 0.3 to 1.9 times their measured conductivities.", "Its harmonic spectrum, by frozen waves, leaves it unsettled whether any mode is imaginary. The lowest came out at 6i cm⁻¹ at q = (0, 2/3, 0)."]}, "run_times": {"this_property": ["Drawing of randomly displaced supercells: 2 s on 4 vCPUs (AMD EPYC).", "r²SCAN+U single point, 32 runs: from 19 s (104 atoms, 6 k-points) to 2.4 min (130 atoms, 4 k-points) on 16 vCPUs, summing to 24 min.", "r²SCAN+U single point, 30 runs: from 32 s (78 atoms, 6 k-points) to 12 min (130 atoms, 2×2×2 k-mesh) on 4 vCPUs, summing to 66 min.", "r²SCAN+U single point, 12 runs: from 3 s (104 atoms, 2×2×2 k-mesh) to 4 s (130 atoms, 6 k-points) on one H100 GPU, summing to 40 s.", "r²SCAN+U DFPT permittivity and Born charges with their ground state (26 atoms, 60 k-points, 96-point k-mesh for the field's response in a reduced basis): 3.6 min on one H100 GPU.", "phono3py, harmonic phonons, after a fit of force constants to given forces (26 atoms, 210 q-points): 3.5 min on 16 vCPUs (Intel Xeon).", "phono3py, phonon Boltzmann transport by relaxation times with three-phonon scattering, after a fit of force constants to given forces (26 atoms, 210 q-points): 5.9 min on 16 vCPUs (Intel Xeon).", "Together these used 13 vCPU-hours and 4.2 min of an H100."]}}